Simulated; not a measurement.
{"formula": "Sc5Ru4Ga", "space_group": "P4/mmm", "property": "electric field gradients and quadrupole couplings", "method": {"name": "r²SCAN", "program": "dft", "known_error": "In our tests on 74 crystals, 83 quadrupole couplings of various elements lay typically 10% from the measured ones, and within 25% four times in five, though small ones can be far off."}, "notes": ["The gradients are for atoms at rest. Vzz is the tensor's principal value of largest size. A coupling is the size of eQVzz/h, for the isotope's tabulated quadrupole moment Q (Stone, IAEA, INDC(NDS)-0833, 2021). A site's number counts its element's sites in the structure's order."], "structure": {"cell": {"a": 3.23, "c": 16.091}, "sites": [["Sc", "1a", 0, 0, 0], ["Sc", "2g", 0, 0, 0.1955], ["Sc", "2g", 0, 0, 0.3884], ["Ru", "2h", 0.5, 0.5, 0.0998], ["Ru", "2h", 0.5, 0.5, 0.299], ["Ga", "1d", 0.5, 0.5, 0.5]], "relaxed_in": "r²SCAN", "starting_structure": "a calculated one from the Alexandria database"}, "values": {"sites": {"Sc1": {"Vzz_1e21_V_per_m2": 0.16, "asymmetry": 0.0, "isotope": "45Sc", "quadrupole_coupling_size_MHz": 0.846, "highest_NQR_line_MHz": 0.181}, "Sc2": {"Vzz_1e21_V_per_m2": 0.24, "asymmetry": 0.0, "isotope": "45Sc", "quadrupole_coupling_size_MHz": 1.25, "highest_NQR_line_MHz": 0.268}, "Sc3": {"Vzz_1e21_V_per_m2": 0.67, "asymmetry": 0.0, "isotope": "45Sc", "quadrupole_coupling_size_MHz": 3.59, "highest_NQR_line_MHz": 0.769}, "Ru1": {"Vzz_1e21_V_per_m2": -1.79, "asymmetry": 0.0, "isotope": "101Ru", "quadrupole_coupling_size_MHz": 19.9, "highest_NQR_line_MHz": 5.97}, "Ru2": {"Vzz_1e21_V_per_m2": 2.14, "asymmetry": 0.0, "isotope": "101Ru", "quadrupole_coupling_size_MHz": 23.8, "highest_NQR_line_MHz": 7.13}, "Ga": {"Vzz_1e21_V_per_m2": -2.71, "asymmetry": 0.0, "Vzz_axis": "along c (towards a neighbouring Ru)", "isotope": "69Ga", "quadrupole_coupling_size_MHz": 11.2, "highest_NQR_line_MHz": 5.6}}}, "ground_state": {"method": "r²SCAN", "program": "dft", "energy_above_hull_meV_per_atom": 18, "magnetic_order": "none"}, "notes_on_the_results": {"notes": ["By Löwdin's projections, Ga's p orbital along the axis of Vzz holds 0.94 electrons, and the two across it 0.81 each on average. These counts move charge from anions to cations, so they compare only between sites with like neighbours, and to about 0.03 electron. In our tests an imbalance of under 0.2 electron followed the gradient poorly.", "At Sc1, Sc2, Sc3, Ru1 and Ru2, a coarser mesh of k-points may change the gradient by up to a quarter, or by 0.04 × 10²¹ V/m² where it is small."]}, "run_times": {"this_property": ["r²SCAN single point with electric field gradients, 2 runs (10 atoms): 10 s (1,176 k-points) and 18 s (2,352 k-points) on 16 vCPUs (AMD EPYC).", "r²SCAN single point (10 atoms, 512 k-points): 22 s on 4 vCPUs (AMD EPYC).", "Together these used 8.9 vCPU-minutes."]}}